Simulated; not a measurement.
{"formula": "Mg2Zn", "space_group": "I4/mcm", "property": "Bader charges", "method": {"name": "r²SCAN, with Bader's analysis of the density", "program": "our DFT code", "known_error": "In our tests on over 100 crystals, our DFT code's and VASP's mean charges of an element differed by 0.01 e in the median, and by about 0.3 e at most, in perchlorates, where our DFT code's match a calculation with all the electrons."}, "notes": ["A Bader charge is not an oxidation state: in a salt it's usually smaller, and in an alloy it also counts how the atoms share the space.", "Our own script averages the atoms' charges, and gives any maximum of the density on a bond between two like atoms of a non-metal or metalloid to those atoms.", "Electrons between the atoms, as in an electride, count as an atom's unless the density has a maximum there."], "structure": {"cell": {"a": 6.689, "c": 5.201}, "sites": [["Mg", "8h", 0.1609, 0.6609, 0], ["Zn", "4a", 0, 0, 0.25]], "relaxed_in": "r²SCAN", "starting_structure": "a calculated one from the Alexandria database"}, "values": {"mean_charges_e": {"Mg": 1.14, "Zn": -2.28}, "mean_basin_volumes_Å3": {"Mg": 11.2, "Zn": 35.9}}, "ground_state": {"method": "r²SCAN", "program": "our DFT code", "energy_above_hull_meV_per_atom": 5, "magnetic_order": "none"}, "notes_on_the_results": {"notes": ["The remaining notes are on the crystal's structure and ground state.", "The crystal's relaxation began in space group Ibam with 6 atoms in the primitive cell, and ended within 0.03 Å of the higher symmetry of space group I4/mcm."]}, "run_times": {"this_property": ["Our DFT code, r²SCAN single point with Bader charges (6 atoms, 768 k-points): 14 s on 4 vCPUs (AMD EPYC)."]}}